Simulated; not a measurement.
{"formula": "K2Ca(SO4)2·H2O", "space_group": "P2_1/m", "property": "spin–orbit splittings at the band edges", "method": {"name": "r²SCAN with spin–orbit coupling", "program": "dft", "known_error": "In our tests on 11 semiconductors with no atom heavier than tellurium, r²SCAN's split-off energies were typically 5% under the measured ones (in Carrier and Wei, arXiv:cond-mat/0403409), while its gaps are usually too narrow, and its spin splittings have had only one test against measurement (Sakano et al., arXiv:1205.3005)."}, "notes": ["The bands, and so the gap, were made self-consistent with spin–orbit coupling, with no atom moved.", "The crystal has an inversion, which with time reversal keeps every level twofold, so no band's spins are split.", "The remaining notes are on the crystal's structure and ground state.", "The gap in r²SCAN is typically 20 to 30% too narrow, by our tests."], "structure": {"cell": {"a": 6.23, "b": 7.119, "c": 9.741, "beta": 103.94}, "sites": [["K", "4f", 0.1954, 0.0078, 0.3359], ["Ca", "2e", 0.3333, 0.25, 0.9673], ["H", "4f", 0.4038, 0.6397, 0.7518], ["S", "2e", 0.2665, 0.25, 0.6381], ["S", "2e", 0.8393, 0.25, 0.9886], ["O", "2e", 0.0182, 0.25, 0.1183], ["O", "2e", 0.0525, 0.25, 0.5314], ["O", "2e", 0.4499, 0.25, 0.5657], ["O", "2e", 0.5009, 0.25, 0.2231], ["O", "2e", 0.9427, 0.25, 0.8664], ["O", "4f", 0.2804, 0.0828, 0.7317], ["O", "4f", 0.3063, 0.5832, 0.0199]], "relaxed_in": "r²SCAN", "starting_structure": "a measured one from the Crystallography Open Database"}, "values": {"r²SCAN_gap_without_the_coupling_eV": 6.32, "r²SCAN_gap_with_the_coupling_eV": 6.32, "valence_top_at": "Γ", "conduction_bottom_at": "Γ", "valence_spin_splitting_meV": 0, "valence_spin_splitting_coefficient_α_eV_Å": 0, "conduction_spin_splitting_meV": 0, "conduction_spin_splitting_coefficient_α_eV_Å": 0}, "ground_state": {"method": "r²SCAN", "program": "dft", "energy_above_hull_meV_per_atom": 0, "magnetic_order": "none"}, "notes_on_the_results": {"notes": ["Without the coupling, neither edge is a threefold level that lies clear of the other bands, so no split-off energy is given."]}, "run_times": {"this_property": ["r²SCAN+SOC single point with band energies (32 atoms, 24 k-points, with a search for the band edges over many further k-points): 32 s on 16 vCPUs (AMD EPYC)."]}}